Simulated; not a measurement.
{"formula": "Cu3PO4", "space_group": "P-43m", "property": "Bader charges", "method": {"name": "r²SCAN, with Bader's analysis of the density", "program": "our DFT code", "known_error": "In our tests on over 100 crystals, our DFT code's and VASP's mean charges of an element differed by 0.01 e in the median, and by about 0.3 e at most, in perchlorates, where our DFT code's match a calculation with all the electrons."}, "notes": ["A Bader charge is not an oxidation state: in a salt it's usually smaller, and in an alloy it also counts how the atoms share the space.", "Our own script averages the atoms' charges, and gives any maximum of the density on a bond between two like atoms of a non-metal or metalloid to those atoms.", "Electrons between the atoms, as in an electride, count as an atom's unless the density has a maximum there.", "The remaining notes are on the crystal's structure and ground state.", "r²SCAN binds monovalent Cu in oxides too weakly against divalent Cu and the metal, by about 0.1 eV for each Cu atom in our test against measurement. So it makes Cu₂O unstable against CuO and Cu, though the real one is stable.", "r²SCAN puts Cu's and Ag's filled d levels too high, so such a compound's gap is typically 0.8 to 1.5 eV too narrow, and can close."], "structure": {"cell": {"a": 4.471}, "sites": [["Cu", "3c", 0, 0.5, 0.5], ["P", "1a", 0, 0, 0], ["O", "4e", 0.1997, 0.1997, 0.1997]], "relaxed_in": "r²SCAN", "starting_structure": "a calculated one from the Open Quantum Materials Database"}, "values": {"mean_charges_e": {"Cu": 0.72, "P": 3.84, "O": -1.5}, "mean_basin_volumes_Å3": {"Cu": 13.0, "P": 2.8, "O": 11.9}}, "ground_state": {"method": "r²SCAN", "program": "our DFT code", "energy_above_hull_meV_per_atom": 172, "magnetic_order": "none"}, "run_times": {"this_property": ["Our DFT code, r²SCAN single point with Bader charges (8 atoms, 11×11×11 k-mesh): 12 s on 4 vCPUs (AMD EPYC)."]}}